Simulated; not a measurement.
{"formula": "Cs2Li2GeCl6", "space_group": "C2/m", "property": "band gap", "method": {"name": "HSE06, without phonons or spin–orbit coupling, but for the values that name the coupling", "program": "dft"}, "notes": ["HSE06's band edges were sought on its k-mesh, at points where the ground state's bands lie at or near their edges, and where its own levels pointed to a narrower gap. So a place that symmetry doesn't fix is usually taken from those bands, and is only rough.", "Coordinates of k are in the reciprocal axes of the conventional cell."], "values": {"band_gap_eV": 4.38, "gap_type": "indirect", "valence_top_at": "near k = (0.14, 0.43, −0.52)", "conduction_bottom_at": "zone-boundary point k = (1, 0, −0.5)", "least_direct_gap_eV": 4.69, "least_direct_gap_at": "zone-boundary point k = (0.5, 0.5, 0)", "band_gap_with_spin_orbit_eV": 4.37}, "structure": {"cell": {"a": 12.87, "b": 7.349, "c": 7.496, "beta": 117.45}, "sites": [["Cs", "4i", 0.2232, 0, 0.6869], ["Li", "4i", 0.4233, 0, 0.2521], ["Ge", "2a", 0, 0, 0], ["Cl", "4i", 0.2339, 0, 0.1754], ["Cl", "8j", 0.0239, 0.2466, 0.2745]], "relaxed_in": "r²SCAN+rVV10", "starting_structure": "a calculated one from the Alexandria database"}, "ground_state": {"method": "r²SCAN+rVV10", "program": "dft", "energy_above_hull_meV_per_atom": 84, "band_gap_eV": 3.72, "magnetic_order": "none"}, "notes_on_the_results": {"notes": ["The gap with spin–orbit coupling is HSE06's, less the 0.01 eV that the coupling takes from the gap in r²SCAN on this structure."], "on_the_method": {"known_error": "In our tests on ten ionic halides to which it gave 4 to 6 eV, HSE06 was 1.1 to 2.6 eV narrower than the measured band gap."}}, "run_times": {"this_property": ["HSE06 single point with band energies (11 atoms, 3×3×3 k-mesh, bands at 6 k-points): 27 s on 16 vCPUs (Intel Xeon).", "r²SCAN single point, 2 runs (11 atoms): 7 s (3×3×3 k-mesh) and 17 s (120 k-points) on 4 vCPUs (Intel Xeon).", "r²SCAN single point with band energies (11 atoms, 3×3×3 k-mesh, bands at 77 k-points): 10 s on 16 vCPUs (Intel Xeon).", "r²SCAN single point with band energies (11 atoms, 3×3×3 k-mesh, bands at 58 k-points): 15 s on 4 vCPUs (Intel Xeon).", "r²SCAN+SOC single point with band energies (11 atoms, 3×3×3 k-mesh, with a search for the band edges over many further k-points): 18 s on 16 vCPUs (Intel Xeon).", "Together these used 17 vCPU-minutes.", "Of these, the runs added for a study of the band edges with spin–orbit coupling (methods run: r²SCAN, r²SCAN+SOC) used 10 vCPU-minutes.", "A calculation may also rest on runs that weren't added for it."]}}